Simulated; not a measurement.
{"formula": "Rb2CuCl4·2H2O", "space_group": "P4_2/mnm", "property": "magnetic ground state among collinear orders", "method": {"name": "r²SCAN+U (U = 3 eV on Cu)", "program": "dft", "known_error": "It can choose the wrong order, or give one to a crystal that really has none, and on three antiferromagnets of divalent Cu in our tests, r²SCAN with a U made the strongest coupling 1.3 to 1.9 times the measured one. Its competing phases and elements may have used one too. Put on one zero, their energies agreed within 0.13 meV per atom in nine of ten, but about one magnetic run in fifty ended in another state."}, "notes": ["The moments are spins alone, and a site's is that within a sphere whose radius is about 0.4 of its atom's shortest bond.", "A label such as Cl1 counts that element's sites, in the structure's order.", "In our tests on five chlorides and bromides, the gap in r²SCAN with a U was up to 1.5 eV too narrow."], "caution": "Some of these results are doubtful; see the notes after them.", "structure": {"cell": {"a": 7.612, "c": 8.028}, "sites": [["Rb", "4d", 0, 0.5, 0.25], ["Cu", "2a", 0, 0, 0], ["O", "4e", 0, 0, 0.2445], ["H", "8j", 0.0738, 0.0738, 0.3165], ["Cl", "4f", 0.2104, 0.2104, 0], ["Cl", "4g", 0.2828, 0.7172, 0]], "relaxed_in": "r²SCAN+U (U = 3 eV on Cu)", "starting_structure": "a measured one from the Crystallography Open Database"}, "values": {"magnetic_order": "ferromagnetic", "kind_of_order_is_decided_in_this_method": false, "net_moment_μB_per_formula_unit": 1.0, "magnetisation_T": 0.05, "site_moments_μB": {"Cu": 0.7, "Cl1": 0.07}, "list_of_orders": [{"order": "parallel spins", "energy_meV_per_magnetic_atom": 0}, {"order": "spins opposed in half of the Cu–Cu pairs at 6.71 Å", "energy_meV_per_magnetic_atom": 0.3}, {"order": "spins opposed in all of the Cu–Cu pairs at 6.71 Å", "energy_meV_per_magnetic_atom": 0.5}, {"order": "no moments", "energy_meV_per_magnetic_atom": 702}]}, "ground_state": {"method": "r²SCAN+U", "program": "dft", "energy_above_hull_meV_per_atom": 1}, "notes_on_the_results": {"notes": ["By their coarse meshes of k-points, the list's energies can be several meV off.", "The lowest orders that were compared lie within 1 meV per magnetic atom of each other, so in this method the crystal would order only below about 10 K, if at all, unless other pairs of spins couple more strongly.", "The magnetic order is undecided, since the lowest states are too close to rank with confidence. One of them has opposed spins and no net moment, and the values are for another.", "This is the lowest state found from four collinear starts. The list's distances and energies, per Cu, are from rougher runs with fewer k-points, on the structure relaxed from parallel spins. With the full k-points, and relaxed only where that promised a gain, the best other state lies 0.3 meV per Cu higher. The gap depends on the order: in r²SCAN+U and on the same k-points, another state, with opposed spins and no net moment, has a gap that is 0.11 eV wider. In the list, the state at +702 is a metal.", "The electrons with a U may settle in several states, and this is the lowest that a search found in this cell."]}}